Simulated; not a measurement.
{"formula": "C13H11CdCl2NO5", "space_group": "P2_1", "property": "refractive index and optical absorption", "method": {"name": "r²SCAN+rVV10 by independent particles, moved to HSE06's gap, without excitons, local fields, phonons or spin–orbit coupling", "program": "dft", "known_error": "In our tests on 54 crystals with direct gaps over 1.2 eV, it missed the refractive index measured below the gap by 3% on average, while Abbe numbers were about a quarter too high, and absorption near the edge was often only half the measured."}, "notes": ["Local fields would lower the index and the absorption most for light polarised perpendicular to its chains.", "Coordinates of k are in the reciprocal axes of the conventional cell.", "The remaining notes are on the crystal's structure and ground state.", "The gap in r²SCAN+rVV10 is typically 20 to 30% too narrow, by our tests."], "values": {"refractive_index_at_long_wavelengths": 1.79, "electronic_permittivity": 3.22, "refractive_index_at_589_nm": 1.84, "refractive_index_at_589_nm_by_polarisation": {"along b": 1.75, "at 33° from c": 1.78, "at 47° from a": 1.99}, "birefringence_at_long_wavelengths": 0.197, "birefringence_at_589_nm": 0.236, "abbe_number": 21, "onset_of_direct_absorption_at_1_per_μm_eV": 4.09, "onset_above_band_gap_eV": 0.02, "onset_of_direct_absorption_at_10_per_μm_eV": 4.17, "direct_absorption_at_589_nm_per_μm": 0, "efficiency_of_an_ideal_solar_cell_0.5_μm_thick_by_direct_absorption_percent": 0.0}, "structure": {"cell": {"a": 7.793, "b": 6.932, "c": 13.344, "beta": 103.75}, "sites": [["N", "2a", 0.0196, 0.0109, 0.3473], ["H", "2a", 0.0558, 0.29, 0.3005], ["H", "2a", 0.0222, 0.2329, 0.6082], ["H", "2a", 0.1354, 0.0152, 0.4036], ["H", "2a", 0.0897, 0.9139, 0.125], ["H", "2a", 0.2195, 0.4414, 0.1104], ["H", "2a", 0.2374, 0.7924, 0.8268], ["H", "2a", 0.3188, 0.2126, 0.7304], ["H", "2a", 0.3365, 0.0906, 0.8855], ["H", "2a", 0.3971, 0.3299, 0.2487], ["H", "2a", 0.3714, 0.5524, 0.2476], ["H", "2a", 0.3709, 0.5871, 0.9912], ["Cd", "2a", 0.4909, 0.6944, 0.4961], ["C", "2a", 0.0252, 0.0044, 0.9178], ["C", "2a", 0.0323, 0.6672, 0.7117], ["C", "2a", 0.0782, 0.3506, 0.6587], ["C", "2a", 0.1931, 0.6649, 0.7816], ["C", "2a", 0.196, 0.0008, -0.0031], ["C", "2a", 0.2079, 0.9512, 0.0998], ["C", "2a", 0.241, 0.3428, 0.7271], ["C", "2a", 0.3015, 0.5022, 0.7895], ["C", "2a", 0.3478, 0.0523, 0.9653], ["C", "2a", 0.3713, 0.9552, 0.17], ["C", "2a", 0.3851, 0.9392, 0.2842], ["C", "2a", 0.4756, 0.5024, 0.8628], ["C", "2a", 0.4891, 0.552, 0.9656], ["O", "2a", 0.0158, 0.0562, 0.8292], ["O", "2a", 0.1126, 0.4443, 0.0488], ["O", "2a", 0.3856, 0.4429, 0.2039], ["O", "2a", 0.3781, 0.7758, 0.3239], ["O", "2a", 0.403, 0.0984, 0.3313], ["Cl", "2a", 0.2487, 0.4369, 0.4672], ["Cl", "2a", 0.2951, 0.9455, 0.5621]], "relaxed_in": "r²SCAN+rVV10", "starting_structure": "a measured one from the Crystallography Open Database"}, "ground_state": {"method": "r²SCAN+rVV10", "program": "dft", "energy_above_hull_meV_per_atom": 168, "magnetic_order": "none"}, "notes_on_the_results": {"notes": ["Every transition is moved up by 0.83 eV, which makes the least direct gap 4.09 eV, as in HSE06. That is also its band gap, to within 0.02 eV.", "The transition across r²SCAN+rVV10's least direct gap, at a point near k = (0.43, 0, 0.26), is weak: its Kane energy 2|p|²/m is 0.07 eV, as a mean over polarisations. The first transition at that point whose mean Kane energy is 1 eV or more lies 0.34 eV higher. But absorption is strong just above that gap, so the transition across the least direct gap doesn't describe the edge.", "The polarisations' onsets lie close together: their spread, from where one reaches 1 per μm to where all do, is 0.06 eV.", "Up to 11 eV, the mean ε₂, smoothed by 0.1 eV, has 6 peaks, of which the lowest in energy and the most prominent are 2.6 at 4.6 eV, 3.2 at 5.7 eV, 2.6 at 6.3 eV and 2.2 at 9.0 eV.", "The onsets share the error of HSE06's gap. In our tests on crystals other than halides to which it gave 4 to 6 eV, HSE06 missed 14 measured band gaps by 0.4 eV on average, nearly always too narrow, and 28 edges of absorption by as much, either way.", "The remaining notes are on the crystal's structure and ground state.", "Its volume ends 7% smaller than in the measured structure from which it began. The calculation leaves out thermal and zero-point expansion."]}, "run_times": {"this_property": ["HSE06 single point with band energies (66 atoms, 12 k-points, bands at 8 k-points): 62 s on 32 vCPUs (AMD EPYC).", "r²SCAN+rVV10 single point with independent-particle optics (66 atoms, 24 k-points, 297 bands, k·p interpolation between the k-points): 85 s on 16 vCPUs (AMD EPYC).", "r²SCAN+rVV10 single point with independent-particle optics (66 atoms, 24 k-points, 1 k-point for the optics, 94 empty bands): 61 s on 16 vCPUs (AMD EPYC).", "Together these used 72 vCPU-minutes."]}}